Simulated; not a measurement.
{"formula": "CuInS2", "space_group": "I-42d", "property": "the optical frequencies, with the atoms that move in each", "method": {"name": "lattice dynamics at Γ, starting from the crystal as relaxed in rev-vdW-DF2", "program": "VASP 6.6.1", "run_in": "rev-vdW-DF2", "as_run": ["VASP calculated the vibrations at Γ from displacements in rev-vdW-DF2, for the relaxed crystal."], "in_general": "The harmonic frequencies at the zone centre of the primitive cell are calculated in the ground state's own method and magnetic order, for a metal or an insulator. They leave out the longitudinal shift, anharmonicity and the rest of the zone, so they can't show that a crystal is stable. Against 15 or more crystals' measurements, r²SCAN's and HSE06's highest frequency was typically 2 or 3% off, more if soft. Our DFT code gives the force constants, or VASP the forces on displaced atoms, from which our own scripts take them. The scripts impose the crystal's symmetry and the acoustic sum rule, and find the modes."}, "notes": ["VASP calculated the vibrations at Γ from displacements in rev-vdW-DF2, for the relaxed crystal."], "structure": {"cell": {"a": 5.544, "c": 11.177}, "sites": [["Cu", "4a", 0, 0, 0], ["In", "4b", 0, 0, 0.5], ["S", "8d", 0.2195, 0.25, 0.125]], "relaxed_in": "rev-vdW-DF2", "starting_structure": "a measured one from the Crystallography Open Database"}, "values": {"lowest_optical_vibration_at_Γ_in_cm⁻¹": 67, "highest_vibration_at_Γ_without_the_longitudinal_shift_in_cm⁻¹": 308}, "notes_on_the_results": {"notes": ["Optical vibrations at Γ in cm⁻¹, each with the element that has the largest share of its kinetic energy: 67 (×2, 57% Cu), 74 (52% Cu), 82 (×2, 57% In), 88 (45% In), 138 (×2, 69% Cu), 153 (55% Cu), 231 (73% S), 239 (×2, 76% S), 273 (100% S), 274 (100% S), 284 (×2, 82% S), 297 (×2, 86% S), 298 (100% S), 306 (89% S), 308 (87% S).", "Each element's frequency in cm⁻¹, if one of its atoms moved in every primitive cell, all in step, with the other atoms held, as a root mean square over sites and directions: Cu 123, In 141 and S 261. The root mean square of all the frequencies at Γ, with the three acoustic ones as zero, is 207 cm⁻¹."]}, "run_times": {"this_calculation": ["VASP, rev-vdW-DF2 forces in one displaced cell for Γ phonons, 7 runs (8 atoms, 600 k-points): 4.8 to 8.8 min each on 16 vCPUs, summing to 46 min."]}}